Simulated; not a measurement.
{"film": "amorphous In–Ga–Zn oxide (In:Ga:Zn = 2:1:1)", "defect": "one added H", "method": "Plane-wave PAW DFT in VASP 6.6.1, with the potentials In_d, Ga_d_GW, Zn, O and H, at 450 eV, in a periodic amorphous cell of about 72 metal atoms, made self-consistent at the one k-point (¼, ¼, ¼). Each run begins with a rough one in PBEsol, which in a charged cell gives a BRMIX warning, as it starts from neutral atoms. Every run is a single point at a structure that r²SCAN relaxed in our DFT code, in a cell that a learned potential had quenched. A defect's structure is a minimum from a search about one site. It needn't be the lowest there, nor its charge the stable one. The cell has one defect for about 100 O, and a uniform background cancels any charge. Its O are matched to the perfect film's by the least movement, which also names any vacant site, and a distance from the defect is from the nearest of that site and its H. r²SCAN and LAK are meta-GGAs, and HSE06 is a screened hybrid. A quadrupole coupling, as NMR sees it, is C_Q = eQV_zz/h, where V_zz is the largest principal value in size of the electric field gradient at the nucleus, with the atoms at rest and no spin. η is that tensor's asymmetry, from 0 to 1, and near 1 the sign of C_Q means little. Q is 2.85783 for ²H, −25.58 for ¹⁷O, 772 for ¹¹⁵In, 107 for ⁷¹Ga and 122 for ⁶⁷Zn, in mb (Pyykkö, Mol. Phys. 116, 1328, 2018), the last good to 8%. The cores are frozen, so their polarisation is left out. The atoms described are any H, any hydroxyl's O, the nearest metal to any H on metal and, where electrons are trapped, the nearby metal or pair of metals whose spheres gain most s electrons in r²SCAN. Beside an H, those must also match the metals that hold the electrons in our DFT code. If that leaves no O or no metal, the most changed one is added, which is that within 4 Å whose 1s level the defect moves most, up or down. In, Ga and Zn count as bonded to O within 2.65, 2.35 and 2.5 Å, and to H within 2.45, 2.2 and 2.25, and H to O within 1.3.", "film's_making": "The film is modelled by 8 cubic, periodic and stoichiometric cells of 171 atoms, with no surface and no hydrogen of their own. A learned potential cooled each from a melt, at 10 K/ps from 1,900 to 700 K, at no pressure. r²SCAN relaxed the cells to zero pressure, though a cube keeps a shear stress of about 1 GPa, and aged them: it put a vacancy (neutral, and +2) or a proton at each O, or a hydride beside each metal atom, relaxed, undid that and relaxed again, and kept any form that was over 0.04 eV lower with no O–O or metal–metal bond. A wider search can still find lower ones. A sputtered or ALD film isn't made so, and its structure may differ.", "known_errors": "Against PySCF's r²SCAN with all electrons in 11 small molecules, the gradients at In, Ga and Zn were on average 10 to 12% too small with the usual potentials, and 2 to 4% with semicore ones, which free the next s and p shells. With either they were about 4% too small at O, and 3% too large at H. In four cells of amorphous InGaZnO₄, semicore potentials raised In's by 10%, Ga's by 9% and Zn's by 4%. No value here is corrected for that. In five defects' cells with the usual potentials, a cutoff of 600 eV or four k-points moved an element's in r²SCAN by under 1% on average. No larger cell was tried, and no second code has repeated a film.", "lab_check": "Against seven measured couplings of Zn, Ga and O in crystalline oxides and hydroxides, r²SCAN's median miss was 20%, which misses our bar of 15%, LAK's 20% and HSE06's 18%. r²SCAN's were 20 to 26% too small at three Ga, 43% at the one Zn, and up to 17% too large at three O. With semicore potentials, which we tried afterwards, its median miss was 18%. We found none at In or H, or in a film.", "series": "Quadrupole couplings: added H atoms in amorphous In–Ga–Zn oxide (In:Ga:Zn = 2:1:1)", "cell": {"name": "cell 2, site 152", "atoms_with_no_defect": "In36 Ga18 Zn18 O99", "side_Å": 13.01, "film's_density_g/cm³": 6.1}, "charge": "−1", "hydrogen_is": "a hydroxyl", "atoms_within_4_Å_of_the_defect_or_described_below,_by_their_numbers_in_this_cell,_xyz_in_Å": "H 171: 0.00 0.00 0.00; O 124: -0.45 -0.45 0.74; O 140: 2.13 0.58 -0.54; Ga 40: -1.65 -1.90 0.21; O 105: -0.33 0.77 -2.39; Ga 43: 1.05 -1.86 1.54; O 74: -0.83 2.55 0.06; In 28: -1.60 1.32 1.81; O 152: 1.88 -0.37 2.31; O 89: -0.17 -2.97 0.59; Ga 49: 2.65 0.93 1.19; Zn 66: 1.54 1.33 -2.30; Ga 45: -1.32 2.18 -1.71; O 88: -2.07 -1.63 -1.58; O 121: -3.12 0.57 0.43; In 26: -0.47 -1.30 -3.02; O 99: 1.37 -2.12 -2.17; O 128: 1.77 2.45 1.78; In 3: 3.16 -1.12 -1.16; O 114: 2.56 -2.44 0.47; In 16: 0.79 0.89 3.68; O 168: -3.13 -1.98 1.23", "about_this_form": ["In r²SCAN this form's highest filled level lies over the conduction edge or within 0.3 eV of it, so in a larger cell the band may take its electrons.", "Its H is bonded as at charge +1, and metals nearby trap the two further electrons. Except in Ga-rich films with no In, such forms nearly always lie over their site's form at +1 in HSE06, even with the Fermi level at the conduction edge.", "The film doesn't go back once this defect is undone, so its changes include a lasting rearrangement."], "nuclei": [{"nucleus": "²H of atom 171", "is": "a hydroxyl's H", "neighbours_(and_how_many_O_each_metal_has)": "nearest O at 0.976 and 2.28 Å; its O has Ga at 1.96 Å (4 O), Ga at 2.20 Å (5 O), In at 2.37 Å (5 O)", "C_Q_MHz": {"r²SCAN": 0.269, "LAK": 0.27, "HSE06": 0.271}, "η": {"r²SCAN": 0.01, "LAK": 0.01, "HSE06": 0.01}}, {"nucleus": "¹⁷O of atom 124", "is": "a hydroxyl's O", "neighbours_(and_how_many_O_each_metal_has)": "Ga at 1.96 Å (4 O), Ga at 2.20 Å (5 O), In at 2.37 Å (5 O); H at 0.976 Å", "from_the_defect_Å": 0.98, "in_the_perfect_film": "Zn at 1.98 Å (4 O), In at 2.06 Å (5 O), In at 2.09 Å (6 O)", "moved_from_there_Å": 2.1, "in_the_perfect_film_in_r²SCAN": {"C_Q_MHz": 3.82, "η": 0.79}, "C_Q_MHz": {"r²SCAN": -6.17, "LAK": -6.5, "HSE06": -6.17}, "η": {"r²SCAN": 0.04, "LAK": 0.06, "HSE06": 0.05}}, {"nucleus": "¹¹⁵In of atom 16", "is": "a metal with a share of the trapped electrons", "neighbours": "O at 2.15, 2.19, 2.23, 2.36 and 2.64 Å; nearest metal In at 3.07 Å", "from_the_defect_Å": 3.87, "in_the_perfect_film": "O at 2.09, 2.10, 2.12, 2.15, 2.25 and 2.53 Å; nearest metal Ga at 3.08 Å", "moved_from_there_Å": 0.28, "s_electrons_gained_in_r²SCAN": 0.13, "in_the_perfect_film_in_r²SCAN": {"C_Q_MHz": -225, "η": 0.43}, "C_Q_MHz": {"r²SCAN": 207, "LAK": -217, "HSE06": 220}, "η": {"r²SCAN": 0.9, "LAK": 0.98, "HSE06": 0.95}}, {"nucleus": "¹¹⁵In of atom 28", "is": "a metal with a share of the trapped electrons", "neighbours": "O at 2.18, 2.27, 2.27, 2.30 and 2.37 Å; nearest metal In at 3.07 Å", "from_the_defect_Å": 2.76, "in_the_perfect_film": "O at 2.06, 2.09, 2.16, 2.20 and 2.28 Å; nearest metal Zn at 3.08 Å", "moved_from_there_Å": 0.33, "s_electrons_gained_in_r²SCAN": 0.07, "in_the_perfect_film_in_r²SCAN": {"C_Q_MHz": 180, "η": 0.78}, "C_Q_MHz": {"r²SCAN": -168, "LAK": -183, "HSE06": -184}, "η": {"r²SCAN": 0.24, "LAK": 0.2, "HSE06": 0.23}}], "other_atoms_within_4_Å": {"columns": "the atom (and its neighbours), its distance from the defect in Å, C_Q in MHz in the perfect film in r²SCAN, the same here in r²SCAN, LAK and HSE06, and η here in r²SCAN", "rows": ["O 140 (InGaZn) 2.28 5.86 5.19 4.83 5.40 0.55", "Ga 40 (4 O) 2.53 21.2 25.7 26.1 26.5 0.54", "O 105 (InGaZn) 2.53 4.99 4.79 4.44 5.02 0.82", "Ga 43 (5 O, was 4 O) 2.64 -27.4 -24.9 -25.3 -25.9 0.32", "O 74 (In2Ga) 2.68 5.34 5.08 4.73 5.34 0.56", "O 152 (InGa2) 3.00 3.87 4.40 4.14 4.59 0.43", "O 89 (In2Ga2, was InGa2) 3.03 -5.42 3.39 3.20 3.57 0.70", "Ga 49 (4 O) 3.05 14.7 -10.7 -10.8 -11.1 0.97", "Zn 66 (4 O) 3.07 20.2 19.7 20.1 20.0 0.65", "Ga 45 (4 O) 3.07 5.9 6.5 6.5 6.6 0.12", "O 88 (In2Ga) 3.08 4.44 4.14 3.88 4.32 0.75", "O 121 (In2Ga, was In3Ga) 3.20 4.49 3.46 3.32 3.56 0.86", "In 26 (6 O) 3.32 73 66 65 71 0.90", "O 99 (In3Ga) 3.33 1.89 1.67 1.56 1.80 0.75", "O 128 (In3Ga) 3.51 2.51 3.16 2.99 3.39 0.85", "In 3 (5 O) 3.55 -290 -309 -305 -327 0.90", "O 114 (In3Ga) 3.57 -3.71 -3.18 -3.04 -3.34 0.82", "O 168 (In2Ga) 3.90 4.74 5.19 4.80 5.45 0.82"]}, "run_times": ["r²SCAN ground state, with core levels and field gradients, in VASP, 2 runs (171 to 172 atoms): 487 to 598 s each on 16 vCPUs (AMD EPYC, Intel Xeon).", "LAK ground state, with core levels and field gradients, in VASP (172 atoms): 698 s on 16 vCPUs (Intel Xeon).", "HSE06 ground state, with core levels and field gradients, in VASP (172 atoms): 4,154 s on 16 vCPUs (AMD EPYC)."]}